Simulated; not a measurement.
{"property": "XPS core-level shifts at a defect", "host": "zinc-blende InP", "formula": "InP", "space_group": "F-43m", "defect": "Se on a site of P next to an interstitial H", "symbol": "Se_P–H_i(0)", "charge": 0, "series": ["Core-level shifts of Se in zinc-blende InP", "Core-level shifts of the host's atoms around a guest on a site of P next to an interstitial H in zinc-blende InP"], "method": "Every value is calculated by DFT, and not measured, in the plane-wave PAW program VASP 6.6.1. The cell has 216 sites, on a lattice from r²SCAN in our DFT code, with one mean-value k-point, a cutoff of 320 eV and the PAW files H, In, P_GW and Se_GW. The In that gets a hole has In_d instead, whose d shell is in the valence, both with the hole and without, but not in the relaxation or the table of atoms. The start is the lowest state of this charge in an earlier search of many sites, shapes and spins, in r²SCAN and HSE06. Its relaxation is in the meta-GGA r²SCAN, as a closed shell. That state's bonds, charges and core levels are used to choose at most three atoms, within 5.5 Å of the defect. On that structure, r²SCAN, the screened hybrid HSE06 and the GGA PBEsol give each one's binding energy as the difference of two total energies (ΔSCF), without and with a whole core hole. Its electron leaves the cell, the valence electrons relax, and the atoms and the other core electrons are held. The hole has no spin, and there is no spin–orbit coupling. Such an energy holds a constant of the PAW file, so only its shift is given, from a reference in the same supercell. Our own code aligns each cell with the perfect one by its far atoms' core levels, and takes out the potential of a charged defect's images, as Kumagai and Oba's point charges (Phys. Rev. B 89, 195205) in the crystal's calculated static permittivity. Bader charges are from critic2, with the smooth valence density summed in the whole density's basins, so they can differ from all-electron ones. The warm-ups start from neutral atoms' density, which in a charged cell draws a harmless warning from VASP's mixer (BRMIX).", "definitions": "A positive shift is to a higher binding energy. It's that between two peaks of one sample, with one Fermi level, in the limit of few defects. A defect that moves the Fermi level also moves all the peaks together, which isn't counted. A charged defect's own potential is counted, with no screening by free carriers or by a nearby defect of the other sign. The initial-state part is from the Kohn–Sham core level in the ground state, and the screening part is the rest, which is negative where the electrons screen the hole better than at the reference. The final state is the one that an SCF with a closed shell reached, and there are no satellites, widths or intensities. Few atoms lie beside a dilute defect, so a shift doesn't show that its peak could be seen. A small v is a vacancy.", "lab_check": "This method missed its lab check, whose mark was a mean miss of 25%. On 36 shifts of a host's atom with one or two known bonds changed, r²SCAN's mean miss was 0.63 eV, or 56% of the measured shifts' mean size (59% in HSE06 and 52% in PBEsol). Of the 34 that were measured at 0.3 eV or more, it gave 33 the right sign and 1 almost no shift, but it gave the smaller shift of Si–H in silicon the wrong sign. All are lines of O, C, Si, Ge or As, so no metal's line was checked, and none was measured at a lone defect in a bulk crystal. They are of the same bond at a surface, at an interface or in a film, where its strain, screening and charge differ. Our shift was too large in 13 of the 14 where our defect was charged (mostly O–H), and too small in 15 of the 22 where it was neutral. On 6 shifts between two forms of a guest, mostly in heavily doped or implanted samples, r²SCAN's mean miss was 2.55 eV (89%), with every sign right. Most of that miss is from two shifts in SiO₂ between forms of opposite charge, which it made about 2.5 times too large.", "known_error": "In our tests in r²SCAN, a cell about twice as large moved 35 shifts at 16 charged defects by a mean 0.02 eV (1.5% of their mean size) and at most 0.08, and 12 shifts at 6 neutral ones by a mean 0.04 eV (6%) and at most 0.15, at a deep defect in silicon. A cutoff of 600 eV with harder PAW files for the light elements moved 20 shifts by a mean 0.01 eV (0.7%). Like atoms' core levels in the perfect cells differ by up to 0.04 eV, and mostly by under 0.01, so a shift of under 0.1 eV means little. Searching 61 defects again, with three times the random moves, found a lower state at 7 of their 183 stable charges (4%).", "notes": ["H has no core level.", "With one k-point, atoms that should be alike beside a deep defect in silicon can differ in their places and shifts, and the most shifted of them is the one given. This host's narrow gap probably gives it the same error.", "In our tests on a few gas molecules, the frozen core of this PAW file for P made P 2p shifts about 8% larger than all-electron ΔSCF's in PySCF."], "lines": [{"line": "Se 3d", "atom": "Se2", "which": "the defect's own Se", "neighbours_in_r²SCAN": "4 In at 2.68 to 3.13 Å", "Bader_charge_in_r²SCAN_e": -0.76, "against": "the line of Se_P(+1) in the same crystal", "shift_eV": {"r²SCAN": -0.51, "HSE06": -0.53, "PBEsol": -0.49}, "agreement_between_methods": "The three methods agree on the sign. They span 0.04 eV, or 8% of their mean size.", "parts_in_r²SCAN_eV": {"initial_state": -0.51, "screening": 0.0}, "alignment_and_images_included_in_r²SCAN_eV": -0.17, "reference_sites_in_r²SCAN": [{"neighbours": "4 In at 2.72 to 2.73 Å", "Bader_charge_e": -0.77}]}, {"line": "In 3d", "atom": "In3", "which": "the In whose bonds the defect changes most, or one of several such, which is on or near a site of its own, 1.9 Å from the nearest part of the defect", "neighbours_in_r²SCAN": "1 H at 1.90 Å, 3 P at 2.54 Å and 1 Se at 3.13 Å", "Bader_charge_in_r²SCAN_e": 0.87, "against": "the line of In in the perfect crystal", "shift_eV": {"r²SCAN": -0.3, "HSE06": -0.31, "PBEsol": -0.3}, "agreement_between_methods": "The three methods agree on the sign. They span 0.01 eV, or 3% of their mean size.", "parts_in_r²SCAN_eV": {"initial_state": -0.31, "screening": 0.01}, "alignment_and_images_included_in_r²SCAN_eV": 0.0, "reference_sites_in_r²SCAN": [{"neighbours": "4 P at 2.56 Å", "Bader_charge_e": 0.82}]}, {"line": "P 2p", "atom": "P15", "which": "of the P at and around the defect, the one with the largest initial-state shift, which is on or near a site of its own, 3.1 Å from the nearest part of the defect", "neighbours_in_r²SCAN": "4 In at 2.53 to 2.57 Å", "Bader_charge_in_r²SCAN_e": -0.82, "against": "the line of P in the perfect crystal", "shift_eV": {"r²SCAN": -0.15, "HSE06": -0.15, "PBEsol": -0.14}, "agreement_between_methods": "The three methods agree on the sign. They span 0.01 eV, or 7% of their mean size.", "parts_in_r²SCAN_eV": {"initial_state": -0.15, "screening": 0.0}, "alignment_and_images_included_in_r²SCAN_eV": 0.0, "reference_sites_in_r²SCAN": [{"neighbours": "4 In at 2.56 Å", "Bader_charge_e": -0.82}]}], "structure_in_r²SCAN": {"shape": "One H lies between the sites, with 1 In at 1.90 Å. One Se lies on a 4-fold site of P, with 4 In at 2.68 to 3.13 Å. Those two atoms are 5.03 Å apart.", "largest_force_eV_per_Å": 0.03, "triplet_above_the_closed_shell_at_this_structure_and_k_point_eV": 1.71, "nearest_and_most_shifted_atoms": {"columns": "atom, x, y and z (Å from the defect's middle), Bader charge (e), and initial-state shift (eV; In 3d, P 2p and Se 3d) from its own site in the perfect crystal, or for one of the defect's own atoms from its reference. The initial-state shifts of In are rough here, with the d shell frozen, which has moved them by up to 0.6 eV, or more than their size", "rows": ["H1 -1.452 -1.452 -1.452 -0.47 –", "Se2 1.453 1.452 1.452 -0.76 -0.51", "In3 -0.355 -0.353 -0.352 +0.87 -0.36", "In4 -2.870 0.015 -2.871 +0.87 -0.12", "In5 -2.873 -2.876 0.017 +0.87 -0.13", "In6 0.021 -2.874 -2.873 +0.87 -0.13", "In7 0.016 3.048 3.049 +0.85 +0.33", "In8 3.052 0.017 3.051 +0.85 +0.33", "In9 3.052 3.053 0.017 +0.85 +0.34", "P10 -1.422 -1.426 -4.420 -0.81 -0.12", "P11 -4.421 -1.426 -1.423 -0.81 -0.13", "P12 -1.424 -4.421 -1.424 -0.81 -0.12", "P13 -1.464 -1.465 1.639 -0.82 -0.15", "P14 1.639 -1.463 -1.463 -0.82 -0.15", "P15 -1.463 1.640 -1.463 -0.82 -0.15", "P16 4.493 1.529 -1.423 -0.82 +0.08"]}, "references": {"Se_P(+1)": "One Se lies on a 4-fold site of P, with 4 In at 2.72 to 2.73 Å."}, "primitive_cell_Å": ["2.9534 -2.9534 0.0000", "-2.9534 0.0000 -2.9533", "2.9534 2.9534 0.0000"], "supercell_matrix": [[-3, -6, -3], [-3, 0, 3], [-3, 0, -3]], "nearest_image_Å": 17.7}, "run_times": ["r²SCAN relaxation in VASP, with core levels and a triplet's single point, 2 runs (216 to 217 atoms): 1,440 to 2,205 s each on 16 vCPUs (AMD EPYC, Intel Xeon).", "r²SCAN relaxation of the perfect cell in VASP, with core levels (216 atoms): 286 s on 16 vCPUs (Intel Xeon).", "r²SCAN single point in VASP, and its Bader charges in critic2, 3 runs (216 to 217 atoms): 413 to 560 s each on 16 vCPUs (AMD EPYC, Intel Xeon).", "r²SCAN single points without a core hole and with each, in VASP, from a semilocal warm-up, 5 runs (216 to 217 atoms): 763 to 1,644 s each on 16 vCPUs (AMD EPYC, Intel Xeon).", "HSE06 single point without a core hole, in VASP, from a semilocal warm-up, 5 runs (216 to 217 atoms): 2,145 to 2,908 s each on 16 vCPUs (AMD EPYC).", "HSE06 single point with a core hole, in VASP, from a semilocal warm-up, 6 runs (216 to 217 atoms): 1,951 to 2,738 s each on 16 vCPUs (AMD EPYC, Intel Xeon).", "PBEsol single points without a core hole and with each, in VASP, from a semilocal warm-up, 5 runs (216 to 217 atoms): 291 to 790 s each on 16 vCPUs (AMD EPYC, Intel Xeon).", "PBEsol single point without a core hole, in VASP, from a semilocal warm-up (216 atoms): 126 s on 16 vCPUs (Intel Xeon)."]}